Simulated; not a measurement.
{"formula": "Cs2Si2Se5", "space_group": "C2/c", "property": "orbital make-up of the electronic states", "method": {"name": "r²SCAN+rVV10, with Löwdin's projections of the states", "program": "our DFT code", "known_error": "In our tests on 61 crystals, our DFT code and VASP agreed within 0.05 eV on a centre and 1 point on a share nine times in ten, but another choice of orbitals often changes a share by 10 to 60% of itself, and typically moves a centre by 0.1 eV, or by 0.3 for an early metal's d and 0.7 for a metal's p."}, "notes": ["Our DFT code projects the states on free atoms' orbitals, made orthogonal by Löwdin's method, and our own script averages over energy, so counts and shares are approximate.", "A shell's centre is the mean energy of the middle 80% of its filled states, over all its element's atoms, and its marks are the means around their 10% and 90% points. Its count includes its share of the bonds, so a formally empty shell has one too.", "Energies are from the valence-band top, and states are counted down to −17 eV. A shell may have gaps between its marks, so its centre is a mean and needn't be a level. Weight in a distant band can pull a mark far out, and the centre too.", "The shares of the highest filled and the lowest empty state are means over any states that are degenerate with them. Those within 0.3 eV can differ, since a flatter band nearby can outweigh that state.", "The empty d shell of Cs isn't projected on, so the other atoms' shares take in part of that weight.", "These states are calculated without spin–orbit coupling, which would split Cs 5p and Se 4p.", "The remaining notes are on the crystal's structure and ground state.", "The gap in r²SCAN+rVV10 is typically 20 to 30% too narrow, by our tests."], "caution": "Some of these results are doubtful; see the notes after them.", "values": {"filled_shells": {"Cs 5p": {"electrons_per_atom": 6.0, "centre_eV": -7.7, "lower_mark_eV": -7.9, "upper_mark_eV": -7.4}, "Si 3p": {"electrons_per_atom": 2.3, "centre_eV": null, "lower_mark_eV": null, "upper_mark_eV": -2.2}, "Se 4p": {"electrons_per_atom": 4.7, "centre_eV": -1.87, "lower_mark_eV": -5.4, "upper_mark_eV": -0.3}}, "shares_within_0.3_eV_of_the_valence_band_top_percent": {"Se 4p": 95, "the rest": 4}, "shares_within_0.3_eV_of_the_conduction_band_bottom_percent": {"Se 4p": 38, "Si 3p": 13, "the rest": 49}, "shares_of_the_highest_filled_state_percent": {"Se 4p": 96, "the rest": 3}, "shares_of_the_lowest_empty_state_percent": {"Se 4p": 26, "Si 3p": 4, "the rest": 70}}, "structure": {"cell": {"a": 16.11, "b": 16.287, "c": 9.711, "beta": 107.66}, "sites": [["Cs", "8f", 0.135, 0.0704, 0.1424], ["Cs", "8f", 0.1517, 0.3638, 0.3802], ["Si", "8f", 0.0634, 0.2049, 0.6217], ["Si", "8f", 0.1059, 0.3682, 0.8994], ["Se", "4e", 0, 0.5494, 0.25], ["Se", "4e", 0, 0.8815, 0.25], ["Se", "8f", 0.0442, 0.2833, 0.0313], ["Se", "8f", 0.114, 0.1309, 0.4777], ["Se", "8f", 0.1715, 0.2842, 0.7698], ["Se", "8f", 0.2054, 0.4411, 0.0525]], "relaxed_in": "r²SCAN+rVV10", "starting_structure": "a calculated one from the Materials Project"}, "ground_state": {"method": "r²SCAN+rVV10", "program": "our DFT code", "energy_above_hull_meV_per_atom": 0, "magnetic_order": "none"}, "notes_on_the_results": {"notes": ["Part of Si 3p lies far down, among the s bands, which pull its lower mark down to −12.9 eV, and can pull its centre too, which comes out at −5.69 eV, so neither is given as a value.", "The highest energy at which Cs 5p holds most of the states is −7.52 eV, and the next band begins 0.30 eV above that.", "The rest of the states lies in shells that aren't named, such as most elements' outer s, or in no orbital, as between the atoms. At the conduction-band bottom it is so large that the named shells are a poor description. Most metals' empty p shells aren't projected on, so their neighbours' counts and shares take in part of that weight."]}, "run_times": {"this_property": ["Our DFT code, r²SCAN+rVV10 single point with density of states (36 atoms, 3×3×3 k-mesh, 150-point k-mesh for the density of states): 3.1 min on 16 vCPUs (AMD EPYC)."]}}